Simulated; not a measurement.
{"material": "ZrSeS on Mo₀.₅W₀.₅Se₂", "family": "stacked monolayers of transition-metal dichalcogenides", "design": {"first": "Mo0.5W0.5Se2", "second": "ZrSeS"}, "what": "The band offsets of one monolayer on another. The barrier for an electron is the second sheet's conduction edge less the first's, and for a hole the first's valence edge less the second's. Where a sheet's two faces are of different elements, the one named last faces the other sheet. A polar sheet's free structure may be given either way up. No sheet's stability was tested. Structures are Cartesian, in Å.", "method": "Each free sheet is relaxed in r²SCAN+rVV10 within its structure type, after a rough relaxation in PBEsol. Its band edges against the vacuum are HSE06's, with r²SCAN's shift by spin–orbit coupling. A slightly strained common cell, relaxed in r²SCAN+rVV10, adds the dipole that joining makes. It stands for a twisted or incommensurate stack, on which the spacing and binding depend. The sheets' mixing of states and screening of each other are left out, as are excitons, and an alloy is one ordered cell. All is in VASP, without spin polarisation.", "check_against_measurements": {"summary": "Five measured barriers for electrons, all between dichalcogenides of Mo, W or Pt, were missed by 0.07 eV on average, and the difference between two that share a sheet by 0.13 eV, against 0.29 for predicting no change. Three are differences of excitons' energies that neglect their binding, so are probably too small (Baranowski 2017, Catanzaro 2023, Zhao 2024), one is converted from a valence offset (Li 2021, with Goryca 2019's gaps), and the only one from tunnelling spectra was missed by 0.26 eV (Zhang 2025). No polar sheet, no sheet of Zr, Hf or Pd, and no gap or binding energy was checked.", "properties": {"barrier for electrons": {"bar": "missed, with only five measured junctions and four independent changes, where it asks for six of each (their error in a change was 0.13 eV, against 0.29 for predicting none)", "least_change_taken_as_resolved": "0.3 eV"}}, "failed": {"barrier for holes": "an error in a change of 1.12 eV, against a bar of 0.35 and 1.07 for predicting no change, mostly through three doubtful measurements among nine"}}, "first": {"name": "Mo0.5W0.5Se2", "formula": "MoWSe4", "structure_type": "trigonal prisms, with the metals ordered in a 2×2 cell", "edges_against_the_facing_vacuum_eV": {"r2SCAN": {"valence": -5.431, "conduction": -3.841}, "HSE06": {"valence": -5.625, "conduction": -3.689}, "HSE06_with_spin_orbit_shift": {"valence": -5.459, "conduction": -3.7}}, "edges_in_this_cell's_zone": ["K", "K"], "gap_eV": 1.759, "least_direct_gap_eV": 1.759, "vacuum_rise_from_far_to_facing_side_eV": -0.0, "before_relaxing": {"symbols": ["Se", "Mo", "Se", "Se", "Mo", "Se", "Se", "W", "Se", "Se", "W", "Se"], "cell": [[6.7072, 0.0, 0.0], [-3.3536, 5.808606, 0.0], [0.0, 0.0, 17.349461]], "positions": [[-0.0, 1.936202, 7.0], [0.0, 0.0, 8.674731], [-0.0, 1.936202, 10.349461], [-1.6768, 4.840505, 7.0], [-1.6768, 2.904303, 8.674731], [-1.6768, 4.840505, 10.349461], [3.3536, 1.936202, 7.0], [3.3536, 0.0, 8.674731], [3.3536, 1.936202, 10.349461], [1.6768, 4.840505, 7.0], [1.6768, 2.904303, 8.674731], [1.6768, 4.840505, 10.349461]]}, "relaxed": {"symbols": ["Se", "Mo", "Se", "Se", "Mo", "Se", "Se", "W", "Se", "Se", "W", "Se"], "cell": [[6.614551, 0.000337, 0.0], [-3.306984, 5.727864, 0.0], [0.0, 0.0, 17.327171]], "positions": [[0.001063, 1.909902, 7.0], [0.004813, 0.002779, 8.663585], [0.001063, 1.909902, 10.327171], [-1.652429, 4.773834, 7.0], [-1.648679, 2.866711, 8.663585], [-1.652429, 4.773834, 10.327171], [3.306635, 1.909087, 7.002465], [-0.004978, 5.72499, 8.663585], [3.306635, 1.909087, 10.324706], [1.653143, 4.773019, 7.002465], [1.648514, 2.861058, 8.663585], [1.653143, 4.773019, 10.324706]]}}, "second": {"name": "ZrSeS", "formula": "ZrSeS", "structure_type": "octahedra, like CdI₂", "edges_against_the_facing_vacuum_eV": {"r2SCAN": {"valence": -6.17, "conduction": -5.092}, "HSE06": {"valence": -6.421, "conduction": -4.932}, "HSE06_with_spin_orbit_shift": {"valence": -6.305, "conduction": -4.929}}, "edges_in_this_cell's_zone": ["Γ", "M"], "gap_eV": 1.376, "least_direct_gap_eV": 1.981, "vacuum_rise_from_far_to_facing_side_eV": -0.084, "before_relaxing": {"symbols": ["S", "Zr", "Se"], "cell": [[3.6751, 0.0, 0.0], [-1.83755, 3.18273, 0.0], [0.0, 0.0, 17.151943]], "positions": [[-0.0, 2.12182, 7.0], [0.0, 0.0, 8.450097], [1.83755, 1.06091, 10.151943]]}, "relaxed": {"symbols": ["S", "Zr", "Se"], "cell": [[3.73564, 0.0, 0.0], [-1.86782, 3.235159, 0.0], [0.0, 0.0, 17.006284]], "positions": [[-0.0, 2.156773, 7.0], [-0.0, 0.0, 8.38677], [1.86782, 1.078386, 10.006284]]}}, "alignment": "type II, with electrons in ZrSeS and holes in Mo₀.₅W₀.₅Se₂, 0.62 eV apart", "barriers_from_first_into_second_eV": {"electron": -1.137, "hole": 0.754}, "stack": {"principal_strains": [[0.0092, 0.0091], [-0.0089, -0.0089]], "spacing_A": 3.4, "rigid_binding_meV_per_A2": 15.58, "rise_of_second_sheet_by_the_dipole_eV": 0.092, "before_relaxing": {"symbols": ["Se", "Mo", "Se", "Se", "Mo", "Se", "Se", "W", "Se", "Se", "W", "Se", "Se", "Mo", "Se", "Se", "Mo", "Se", "Se", "W", "Se", "Se", "W", "Se", "Se", "Mo", "Se", "Se", "Mo", "Se", "Se", "W", "Se", "Se", "W", "Se", "Se", "Mo", "Se", "Se", "Mo", "Se", "Se", "W", "Se", "Se", "W", "Se", "S", "Zr", "Se", "S", "Zr", "Se", "S", "Zr", "Se", "S", "Zr", "Se", "S", "Zr", "Se", "S", "Zr", "Se", "S", "Zr", "Se", "S", "Zr", "Se", "S", "Zr", "Se", "S", "Zr", "Se", "S", "Zr", "Se", "S", "Zr", "Se", "S", "Zr", "Se"], "cell": [[13.349033, 0.0, 0.0], [6.674516, 11.561269, 0.0], [0.0, 0.0, 23.672455]], "positions": [[5.005887, 4.81607, 7.0], [3.337258, 5.775026, 8.663585], [5.005887, 4.81607, 10.327171], [8.343145, 4.81607, 7.0], [6.674516, 5.775026, 8.663585], [8.343145, 4.81607, 10.327171], [3.337258, 1.927738, 7.002465], [8.343145, 2.896457, 8.663585], [3.337258, 1.927738, 10.324706], [6.674517, 1.927738, 7.002465], [5.005887, 2.896457, 8.663585], [6.674517, 1.927738, 10.324706], [11.680404, 4.81607, 7.0], [10.011775, 5.775026, 8.663585], [11.680404, 4.81607, 10.327171], [15.017662, 4.81607, 7.0], [13.349033, 5.775026, 8.663585], [15.017662, 4.81607, 10.327171], [10.011775, 1.927738, 7.002465], [15.017662, 2.896457, 8.663585], [10.011775, 1.927738, 10.324706], [13.349033, 1.927738, 7.002465], [11.680403, 2.896457, 8.663585], [13.349033, 1.927738, 10.324706], [8.343145, 10.596704, 7.0], [6.674516, 11.555661, 8.663585], [8.343145, 10.596704, 10.327171], [11.680404, 10.596704, 7.0], [10.011774, 11.555661, 8.663585], [11.680404, 10.596704, 10.327171], [6.674516, 7.708372, 7.002465], [11.680403, 8.677092, 8.663585], [6.674516, 7.708372, 10.324706], [10.011775, 7.708372, 7.002465], [8.343145, 8.677092, 8.663585], [10.011775, 7.708372, 10.324706], [15.017662, 10.596704, 7.0], [13.349033, 11.555661, 8.663585], [15.017662, 10.596704, 10.327171], [18.35492, 10.596704, 7.0], [16.686291, 11.555661, 8.663585], [18.35492, 10.596704, 10.327171], [13.349033, 7.708372, 7.002465], [18.35492, 8.677092, 8.663585], [13.349033, 7.708372, 10.324706], [16.686291, 7.708372, 7.002465], [15.017661, 8.677092, 8.663585], [16.686291, 7.708372, 10.324706], [15.199305, 9.359726, 13.666171], [16.739578, 10.841941, 15.052941], [14.685881, 11.434826, 16.672455], [14.172457, 5.802413, 13.666171], [15.71273, 7.284627, 15.052941], [13.659033, 7.877513, 16.672455], [13.145608, 2.245099, 13.666171], [14.685881, 3.727314, 15.052941], [12.632184, 4.320199, 16.672455], [11.605335, 8.470398, 13.666171], [13.145608, 9.952612, 15.052941], [11.091911, 10.545498, 16.672455], [10.578486, 4.913084, 13.666171], [12.11876, 6.395299, 15.052941], [10.065062, 6.988184, 16.672455], [9.551638, 1.355771, 13.666171], [11.091911, 2.837985, 15.052941], [9.038214, 3.430871, 16.672455], [8.011365, 7.58107, 13.666171], [9.551638, 9.063284, 15.052941], [7.497941, 9.65617, 16.672455], [6.984516, 4.023756, 13.666171], [8.524789, 5.50597, 15.052941], [6.471092, 6.098856, 16.672455], [5.957667, 0.466443, 13.666171], [7.497941, 1.948657, 15.052941], [5.444244, 2.541543, 16.672455], [4.417394, 6.691741, 13.666171], [5.957667, 8.173955, 15.052941], [17.253003, 8.766841, 16.672455], [3.390546, 3.134428, 13.666171], [4.930819, 4.616642, 15.052941], [16.226154, 5.209528, 16.672455], [9.038213, 11.138383, 13.666171], [3.90397, 1.059328, 15.052941], [1.850273, 1.652214, 16.672455], [18.793276, 10.249055, 13.666171], [0.31, 0.17, 15.052941], [11.605336, 0.762886, 16.672455]]}, "relaxed": {"symbols": ["Se", "Mo", "Se", "Se", "Mo", "Se", "Se", "W", "Se", "Se", "W", "Se", "Se", "Mo", "Se", "Se", "Mo", "Se", "Se", "W", "Se", "Se", "W", "Se", "Se", "Mo", "Se", "Se", "Mo", "Se", "Se", "W", "Se", "Se", "W", "Se", "Se", "Mo", "Se", "Se", "Mo", "Se", "Se", "W", "Se", "Se", "W", "Se", "S", "Zr", "Se", "S", "Zr", "Se", "S", "Zr", "Se", "S", "Zr", "Se", "S", "Zr", "Se", "S", "Zr", "Se", "S", "Zr", "Se", "S", "Zr", "Se", "S", "Zr", "Se", "S", "Zr", "Se", "S", "Zr", "Se", "S", "Zr", "Se", "S", "Zr", "Se"], "cell": [[13.349033, 0.0, 0.0], [6.674516, 11.561269, 0.0], [0.0, 0.0, 23.738019]], "positions": [[5.00568, 4.815328, 7.000928], [3.337933, 5.774482, 8.655081], [5.005492, 4.814896, 10.310776], [8.343401, 4.815415, 7.000844], [6.674287, 5.77379, 8.655311], [8.345137, 4.816256, 10.309738], [3.337332, 1.928262, 7.004725], [8.342789, 2.898136, 8.65413], [3.336992, 1.925191, 10.303439], [6.674452, 1.92843, 7.00368], [5.006317, 2.897041, 8.65527], [6.674925, 1.929235, 10.306695], [11.680365, 4.815443, 7.000594], [10.012353, 5.774182, 8.654872], [11.684215, 4.815185, 10.306953], [15.018142, 4.81535, 7.000684], [13.350546, 5.774201, 8.654569], [15.019656, 4.813845, 10.308226], [10.011769, 1.928571, 7.004236], [15.018508, 2.896623, 8.653081], [10.013516, 1.930602, 10.298995], [13.349159, 1.928214, 7.002575], [11.681838, 2.897648, 8.652074], [13.350315, 1.927061, 10.296278], [8.342802, 10.595764, 7.000381], [6.674075, 11.554335, 8.651288], [8.340565, 10.593171, 10.304348], [11.68058, 10.595927, 7.001127], [10.011288, 11.553665, 8.65403], [11.679384, 10.5946, 10.311626], [6.674384, 7.708884, 7.004799], [11.679925, 8.677237, 8.655822], [6.672398, 7.709252, 10.304387], [10.01189, 7.708812, 7.003949], [8.342706, 8.676272, 8.654254], [10.011962, 7.708119, 10.308016], [15.017267, 10.596182, 7.000774], [13.348231, 11.555893, 8.655083], [15.016172, 10.598875, 10.308541], [18.355011, 10.596032, 7.0], [16.685441, 11.555936, 8.652336], [18.352482, 10.597587, 10.300617], [13.349111, 7.709059, 7.005371], [18.353652, 8.677704, 8.653598], [13.349705, 7.709598, 10.30828], [16.686339, 7.708991, 7.003736], [15.017862, 8.678655, 8.655105], [16.684455, 7.711101, 10.306171], [15.20078, 9.356848, 13.703618], [16.739626, 10.842449, 15.106124], [14.685575, 11.434339, 16.737408], [14.169403, 5.804731, 13.703611], [15.712176, 7.285636, 15.105738], [13.659237, 7.877925, 16.737593], [13.144725, 2.246528, 13.712365], [14.685846, 3.727159, 15.106913], [12.632254, 4.321053, 16.737876], [11.605916, 8.470773, 13.701558], [13.14544, 9.952801, 15.106571], [11.092627, 10.545073, 16.737795], [10.575055, 4.913538, 13.706001], [12.118629, 6.395725, 15.106589], [10.065025, 6.988277, 16.737992], [9.550082, 1.353563, 13.708889], [11.092853, 2.838582, 15.106771], [9.03802, 3.431079, 16.737407], [8.014019, 7.581124, 13.704528], [9.551773, 9.062441, 15.10607], [7.498644, 9.656004, 16.737803], [6.983481, 4.022491, 13.703394], [8.524688, 5.505704, 15.106356], [6.47105, 6.09877, 16.737885], [5.957243, 0.465144, 13.702996], [7.498273, 1.947975, 15.106586], [5.444083, 2.541538, 16.738019], [4.417776, 6.691123, 13.70367], [5.957424, 8.17444, 15.105777], [17.252648, 8.76627, 16.737879], [3.39048, 3.136642, 13.704364], [4.931127, 4.616926, 15.108033], [16.225832, 5.210252, 16.737786], [9.041454, 11.141119, 13.708543], [3.903438, 1.059676, 15.107059], [1.850812, 1.652414, 16.737836], [18.795629, 10.247393, 13.710429], [0.309051, 0.170392, 15.108281], [11.604702, 0.763171, 16.737597]]}}, "run_times": ["r²SCAN+rVV10 relaxation of a free sheet in VASP, on 5×5 k-points (12 atoms): 2,702 s on 16 vCPUs (Intel Xeon).", "r²SCAN and HSE06 bands of a free sheet in VASP, on 6×6 k-points (12 atoms): 463 s on 60 vCPUs (Intel Xeon).", "r²SCAN bands of a free sheet with spin–orbit coupling in VASP, on 6×6 k-points (12 atoms): 241 s on 60 vCPUs (Intel Xeon).", "r²SCAN+rVV10 relaxation of a free sheet in VASP, on 9×9 k-points (3 atoms): 398 s on 16 vCPUs (AMD EPYC).", "r²SCAN and HSE06 bands of a free sheet in VASP, on 12×12 k-points (3 atoms): 125 s on 16 vCPUs (Intel Xeon).", "r²SCAN bands of a free sheet with spin–orbit coupling in VASP, on 24×24 k-points (3 atoms): 272 s on 16 vCPUs (AMD EPYC).", "r²SCAN+rVV10 search for the stack's spacing in VASP, on 2×2 k-points (87 atoms): 2,981 s on 60 vCPUs (AMD EPYC).", "r²SCAN+rVV10 relaxation of the stack in VASP, on 2×2 k-points (87 atoms): 1,810 s on 60 vCPUs (AMD EPYC).", "r²SCAN+rVV10 energy and dipole of the stack in VASP, on 2×2 k-points (87 atoms): 692 s on 60 vCPUs (Intel Xeon).", "r²SCAN+rVV10 energy and dipole of the stack's lower sheet in VASP, on 2×2 k-points (48 atoms): 482 s on 60 vCPUs (Intel Xeon).", "r²SCAN+rVV10 energy and dipole of the stack's upper sheet in VASP, on 2×2 k-points (39 atoms): 515 s on 60 vCPUs (AMD EPYC)."]}